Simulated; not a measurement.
{"formula": "LiSrLaS3", "space_group": "Pnma", "property": "band gap", "method": {"name": "HSE06, without phonons or spin–orbit coupling, but for the values that name the coupling", "program": "dft", "known_error": "In our tests on 150 semiconductors to which it gave 1 to 4 eV, HSE06 missed the measured gap by 0.3 eV on average, and was up to about 1 eV too narrow in ionic ones."}, "values": {"band_gap_eV": 2.81, "gap_type": "direct", "valence_top_at": "Γ", "conduction_bottom_at": "Γ", "least_direct_gap_eV": 2.81, "band_gap_with_spin_orbit_eV": 2.79}, "structure": {"cell": {"a": 11.302, "b": 4.205, "c": 11.574}, "sites": [["Li", "4c", 0.249, 0.25, 0.2106], ["Sr", "4c", 0.3226, 0.25, 0.4927], ["La", "4c", 0.4908, 0.25, 0.8199], ["S", "4c", 0.0508, 0.25, 0.1432], ["S", "4c", 0.2262, 0.25, 0.8029], ["S", "4c", 0.384, 0.25, 0.0564]], "relaxed_in": "r²SCAN", "starting_structure": "a calculated one from the Open Quantum Materials Database"}, "ground_state": {"method": "r²SCAN", "program": "dft", "energy_above_hull_meV_per_atom": 0, "band_gap_eV": 2.32, "magnetic_order": "none"}, "notes_on_the_results": {"notes": ["The gap with spin–orbit coupling is HSE06's, less the 0.02 eV that the coupling takes from the gap in r²SCAN on this structure."]}, "run_times": {"this_property": ["HSE06 single point with band energies (24 atoms, 24 k-points, bands at 3 k-points): 55 s on 32 vCPUs (Intel Xeon).", "r²SCAN+SOC single point with band energies (24 atoms, 20 k-points, with a search for the band edges over many further k-points): 21 s on 16 vCPUs (AMD EPYC).", "Together these used 35 vCPU-minutes.", "Of these, the runs added for a study of the band edges with spin–orbit coupling (methods run: r²SCAN+SOC) used 5.6 vCPU-minutes.", "A calculation may also rest on runs that weren't added for it."]}}